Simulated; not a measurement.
{"material": "amorphous SiO₂/largely crystalline HfO₂ with an oxide layer of 75% Li and 25% Ga", "family": "dipole layers between amorphous silica and largely crystalline hafnia", "design": {"dopant": "Li", "codopant": "Ga", "share": 25}, "added_cations_1e14_per_cm2": {"Ga": 1.81, "Li": 5.44}, "method": "Learned potentials made this structure. NEP89 quenched the two films, and PET-MAD relaxed them, and then, with every mass set to 25 u, melted the middle of the stack at 5000 K, held it at 3200 K for 4.5 ps, cooled it to 1400 K in 9 ps and then to 100 K, and relaxed it. r²SCAN at 500 eV (PAW, Γ point, dipole correction) then relaxed it for up to 12 steps, towards 0.12 eV/Å. Atoms tagged 0 stayed where the potentials put them, and those tagged 2 moved as one body. The undoped stacks' and crystalline oxides' values were calculated beforehand in the DFT code, with the same PAW files. A threshold shift is the vacuum step of a blank, which is the same stack with a layer of HfO₂, less this stack's.", "check_against_measurements": "This method missed its check: for six elements, differences between mean shifts were 0.32 V off, where 0.25 was allowed and predicting no change gives 0.44. That supports a large change's direction, and not its size. The other quantities are unchecked. No measured shift was compared for Ga. No measured shift was compared for Li.", "limits": "There is no silicon channel, gate metal or fixed charge, and the layer was put at the interface by hand. The potentials have no explicit long-range electrostatics. PET-MAD's energies favour large dipoles more than r²SCAN's do, so it probably exaggerates differences between layers. The slab's free faces can set its gap. The melt's height is fixed by an assumed volume for each oxide, which the added thickness mostly repeats.", "note": "This is one small glass. Its step scatters from glass to glass by 0.6 to 1.2 V, depending on the layer, so only the mean of many is a prediction. A state's shares are as the DFT code divides it among the atoms, and another division would give other shares.", "zero_of_the_shifts": "The blank only adds HfO₂ to HfO₂, which should shift nothing, yet its vacuum step lies 0.26 ± 0.05 V from that of the stack with no layer, for an unknown cause. So the zero of these shifts is unsure by about that much, and those from the blank were mostly more negative than the measured ones.", "threshold_shift_of_all_cells_V": {"mean": -0.715, "standard_error": 0.075, "cells": 126, "mean_from_the_stack_with_no_layer": -0.449}, "r2SCAN": {"vacuum_step_hafnia_less_silica_eV": -1.175, "slab_gap_eV": 3.789, "highest_filled_state_shares": {"O": 0.93, "Si": 0.05, "Hf": 0.0, "Li": 0.02, "Ga": 0.0}, "lowest_empty_state_shares": {"O": 0.39, "Si": 0.0, "Hf": 0.61, "Li": 0.0, "Ga": 0.0}, "threshold_shift_V": -0.248, "largest_force_left_eV_per_angstrom": 0.082, "dopants": {"Ga": {"effective_coordination_number": 3.98, "oxygen_bond_angstrom": 1.836, "share_of_its_oxygens_on_Si": 0.5, "share_of_its_oxygens_on_Hf": 0.5}, "Li": {"effective_coordination_number": 2.99, "oxygen_bond_angstrom": 1.965, "share_of_its_oxygens_on_Si": 0.71, "share_of_its_oxygens_on_Hf": 0.35}}, "Si_O_Si_bridges": 43, "oxygens_on_one_Si": 12, "O_O_bonds": 0}, "structure_from_the_learned_potentials": {"cell_angstrom": [10.5, 10.5, 28.0], "elements": "O O Si O O O O O O Si Si O Si Si Si O O O Si O O O Si O O O Si Si O O Si O O O Si O Si O O Si O O O O O Si O Si O Si Si O O Si Si Si O O O O O Si O O O O Si Si O O O O Hf Hf O Hf O O Hf O Hf O O Hf Hf O Hf O Hf O O O O O O Hf O O O O O Hf O Hf O O Hf Hf O O Hf O O O O O O O O O Hf O O O O Hf O O Hf Hf Hf O O Hf O Hf Hf O O O O O Hf O O O Li Li O Li O Li Li Li O Ga Ga O", "tags": "10000100011111010100010000011110100100011101110110011100100100010010101011121212111122212122221111112211112121212221212212112212111122222222112211111111111111", "positions_angstrom": [[5.278, 4.646, 10.203], [2.27, 1.735, 8.482], [4.449, 5.534, 6.285], [8.019, 7.15, 5.292], [8.524, 3.012, 6.517], [8.45, 5.141, 10.49], [5.318, 6.712, 5.544], [0.569, 9.319, 8.732], [6.514, 10.289, 7.782], [2.946, 0.795, 9.709], [3.39, 0.349, 14.085], [5.809, 8.383, 9.742], [8.621, 1.491, 11.942], [1.012, 0.935, 12.324], [6.81, 8.898, 8.6], [1.937, 2.914, 17.07], [5.598, 1.404, 5.919], [8.33, 9.056, 9.254], [6.651, 0.181, 6.184], [6.735, 7.722, 7.49], [9.37, 0.597, 7.936], [5.576, 9.735, 11.949], [8.494, 4.187, 7.629], [1.124, 5.967, 8.408], [9.398, 8.479, 6.983], [2.342, 7.92, 7.261], [1.857, 1.486, 6.894], [9.564, 4.021, 10.229], [4.418, 1.04, 10.362], [4.067, 9.625, 14.769], [3.178, 1.677, 16.88], [7.057, 4.287, 8.33], [4.714, 7.237, 11.701], [2.818, 5.676, 6.191], [5.484, 4.293, 8.674], [2.319, 7.018, 12.884], [4.62, 2.615, 6.417], [8.17, 0.663, 5.748], [8.886, 5.684, 7.213], [5.93, 8.283, 11.411], [4.475, 1.062, 13.091], [7.381, 7.633, 11.787], [1.88, 10.378, 6.663], [1.821, 0.87, 10.893], [0.553, 4.631, 10.637], [1.036, 6.139, 10.045], [4.791, 5.529, 7.88], [3.352, 6.35, 11.906], [7.197, 0.928, 11.375], [1.972, 9.331, 7.896], [1.638, 6.504, 6.941], [9.295, 2.663, 11.042], [9.933, 0.435, 12.069], [5.316, 4.254, 11.794], [9.27, 1.555, 6.613], [6.573, 7.714, 5.87], [0.087, 7.239, 10.601], [0.367, 1.914, 6.336], [4.869, 4.063, 5.685], [3.864, 4.838, 12.306], [4.868, 2.918, 8.019], [9.285, 6.987, 6.331], [3.149, 9.836, 8.888], [6.438, 4.958, 12.707], [9.59, 3.572, 8.657], [6.321, 9.27, 5.398], [5.464, 0.956, 11.696], [9.541, 9.507, 8.239], [0.928, 2.371, 13.097], [3.066, 2.214, 6.097], [2.676, 6.3, 10.397], [0.346, 6.641, 5.939], [4.987, 4.539, 18.573], [8.427, 4.48, 18.616], [10.082, 0.083, 18.899], [3.092, 0.734, 21.171], [6.519, 0.647, 19.056], [8.341, 9.825, 20.692], [4.788, 9.908, 18.624], [6.59, 7.42, 22.705], [8.242, 3.674, 14.497], [6.757, 3.341, 18.342], [9.925, 3.198, 18.567], [6.31, 1.879, 17.06], [10.091, 5.981, 21.182], [3.087, 4.607, 22.656], [8.344, 3.317, 22.278], [8.635, 8.205, 17.453], [4.842, 8.568, 22.276], [6.667, 5.758, 19.084], [1.342, 7.097, 20.89], [4.84, 1.852, 20.885], [4.842, 7.1, 20.887], [3.089, 9.858, 22.639], [6.2, 7.812, 15.509], [8.182, 9.942, 18.387], [7.712, 0.502, 16.786], [9.813, 3.221, 15.546], [4.864, 6.062, 17.308], [1.023, 8.074, 17.729], [10.09, 7.42, 22.705], [3.091, 5.98, 21.182], [3.115, 0.587, 19.151], [1.113, 4.188, 18.553], [4.666, 0.609, 16.951], [10.07, 5.765, 19.029], [6.59, 5.984, 21.179], [1.191, 3.004, 15.043], [10.095, 2.167, 22.698], [3.14, 1.764, 15.126], [8.341, 8.571, 22.277], [1.21, 5.521, 17.091], [8.346, 4.576, 20.699], [1.345, 1.851, 20.88], [1.337, 9.823, 20.692], [4.321, 2.866, 17.527], [6.594, 9.863, 22.648], [6.349, 8.665, 18.361], [4.847, 9.824, 20.693], [10.096, 4.609, 22.656], [1.474, 9.886, 18.485], [3.091, 2.164, 22.705], [6.511, 2.984, 15.412], [2.97, 6.996, 15.574], [4.837, 4.573, 20.699], [4.841, 3.316, 22.28], [8.299, 5.598, 16.873], [6.592, 4.61, 22.65], [2.833, 6.847, 17.466], [6.739, 7.094, 17.147], [10.072, 6.86, 16.946], [3.046, 5.336, 18.996], [8.34, 7.1, 20.888], [10.093, 0.732, 21.172], [6.591, 2.17, 22.701], [1.342, 8.567, 22.276], [6.591, 0.734, 21.173], [3.094, 7.417, 22.708], [10.091, 9.861, 22.647], [8.343, 1.851, 20.885], [3.36, 8.538, 18.44], [9.038, 5.076, 13.328], [1.344, 3.316, 22.278], [1.342, 4.572, 20.697], [2.038, 0.444, 16.939], [1.939, 0.063, 13.366], [4.396, 7.829, 14.77], [4.293, 6.965, 9.349], [0.014, 7.147, 15.114], [5.159, 2.607, 13.987], [8.305, 2.097, 13.398], [0.456, 4.362, 12.646], [9.195, 8.288, 11.018], [5.892, 9.584, 15.151], [1.51, 4.699, 14.294], [1.586, 6.537, 14.468], [7.931, 5.852, 12.086], [5.577, 2.697, 11.953]]}, "structure_after_r2SCAN": {"cell_angstrom": [10.5, 10.5, 28.0], "elements": "O O Si O O O O O O Si Si O Si Si Si O O O Si O O O Si O O O Si Si O O Si O O O Si O Si O O Si O O O O O Si O Si O Si Si O O Si Si Si O O O O O Si O O O O Si Si O O O O Hf Hf O Hf O O Hf O Hf O O Hf Hf O Hf O Hf O O O O O O Hf O O O O O Hf O Hf O O Hf Hf O O Hf O O O O O O O O O Hf O O O O Hf O O Hf Hf Hf O O Hf O Hf Hf O O O O O Hf O O O Li Li O Li O Li Li Li O Ga Ga O", "tags": "10000100011111010100010000011110100100011101110110011100100100010010101011121212111122212122221111112211112121212221212212112212111122222222112211111111111111", "positions_angstrom": [[5.276, 4.572, 10.22], [2.27, 1.735, 8.482], [4.449, 5.534, 6.285], [8.019, 7.15, 5.292], [8.524, 3.012, 6.517], [8.414, 5.125, 10.5], [5.318, 6.712, 5.544], [0.569, 9.319, 8.732], [6.514, 10.289, 7.782], [2.915, 0.783, 9.7], [3.25, 0.142, 13.962], [5.808, 8.389, 9.742], [8.54, 1.45, 11.884], [0.908, 0.795, 12.244], [6.81, 8.898, 8.6], [1.702, 2.542, 17.024], [5.598, 1.404, 5.919], [8.33, 9.051, 9.252], [6.651, 0.181, 6.184], [6.735, 7.722, 7.49], [9.37, 0.597, 7.936], [5.597, 9.7, 11.971], [8.494, 4.187, 7.629], [1.124, 5.967, 8.408], [9.398, 8.479, 6.983], [2.342, 7.92, 7.261], [1.857, 1.486, 6.894], [9.526, 4.008, 10.228], [4.385, 1.024, 10.342], [3.971, 9.408, 14.589], [2.929, 1.296, 16.8], [7.057, 4.287, 8.33], [4.676, 7.206, 11.645], [2.818, 5.676, 6.191], [5.484, 4.293, 8.674], [2.322, 6.971, 12.907], [4.62, 2.615, 6.417], [8.17, 0.663, 5.748], [8.886, 5.684, 7.213], [5.913, 8.247, 11.408], [4.302, 0.952, 13.011], [7.342, 7.568, 11.804], [1.88, 10.378, 6.663], [1.751, 0.833, 10.84], [0.517, 4.611, 10.634], [1.009, 6.115, 10.046], [4.791, 5.529, 7.88], [3.326, 6.306, 11.896], [7.113, 0.942, 11.275], [1.972, 9.331, 7.896], [1.638, 6.504, 6.941], [9.25, 2.65, 11.04], [9.822, 0.348, 11.947], [5.27, 4.188, 11.815], [9.27, 1.555, 6.613], [6.573, 7.714, 5.87], [0.076, 7.229, 10.6], [0.367, 1.914, 6.336], [4.869, 4.063, 5.685], [3.827, 4.8, 12.299], [4.868, 2.918, 8.019], [9.285, 6.987, 6.331], [3.149, 9.836, 8.888], [6.393, 4.881, 12.737], [9.59, 3.572, 8.657], [6.321, 9.27, 5.398], [5.395, 0.912, 11.681], [9.541, 9.507, 8.239], [0.825, 2.193, 13.074], [3.066, 2.214, 6.097], [2.645, 6.257, 10.398], [0.346, 6.641, 5.939], [4.724, 4.162, 18.47], [8.159, 4.104, 18.497], [9.799, -0.314, 18.786], [2.817, 0.331, 21.063], [6.252, 0.258, 18.949], [8.067, 9.422, 20.585], [4.52, 9.535, 18.52], [6.316, 7.017, 22.598], [8.087, 3.561, 14.508], [6.502, 2.952, 18.259], [9.654, 2.826, 18.475], [6.06, 1.514, 16.952], [9.816, 5.578, 21.075], [2.813, 4.204, 22.548], [8.07, 2.914, 22.171], [8.357, 7.789, 17.361], [4.568, 8.165, 22.169], [6.414, 5.379, 18.965], [1.068, 6.694, 20.782], [4.565, 1.449, 20.778], [4.567, 6.696, 20.78], [2.815, 9.455, 22.531], [5.954, 7.459, 15.388], [7.901, 9.541, 18.264], [7.406, 0.074, 16.655], [9.691, 3.05, 15.477], [4.59, 5.679, 17.206], [0.739, 7.677, 17.673], [9.815, 7.016, 22.597], [2.817, 5.578, 21.075], [2.841, 0.228, 19.041], [0.841, 3.818, 18.46], [4.393, 0.252, 16.869], [9.794, 5.388, 18.904], [6.316, 5.581, 21.072], [1.066, 2.864, 14.988], [9.821, 1.764, 22.591], [2.93, 1.479, 15.068], [8.067, 8.168, 22.17], [0.963, 5.138, 16.968], [8.072, 4.173, 20.592], [1.071, 1.448, 20.773], [1.062, 9.42, 20.584], [4.084, 2.508, 17.422], [6.319, 9.46, 22.541], [6.061, 8.278, 18.236], [4.572, 9.421, 20.585], [9.822, 4.206, 22.549], [1.198, 9.511, 18.37], [2.817, 1.761, 22.598], [6.358, 2.69, 15.37], [2.735, 6.816, 15.559], [4.562, 4.17, 20.592], [4.566, 2.914, 22.173], [8.033, 5.182, 16.682], [6.317, 4.207, 22.543], [2.564, 6.491, 17.409], [6.465, 6.713, 17.018], [9.824, 6.494, 16.817], [2.777, 4.949, 18.909], [8.065, 6.697, 20.78], [9.819, 0.329, 21.065], [6.317, 1.767, 22.594], [1.067, 8.164, 22.169], [6.317, 0.331, 21.066], [2.819, 7.014, 22.601], [9.816, 9.458, 22.54], [8.068, 1.448, 20.778], [3.076, 8.174, 18.384], [8.956, 4.926, 13.339], [1.07, 2.913, 22.171], [1.067, 4.169, 20.59], [1.789, 0.056, 16.828], [1.806, -0.157, 13.23], [4.142, 7.604, 14.682], [4.235, 6.989, 9.372], [-0.178, 6.906, 15.024], [4.974, 2.446, 13.996], [8.22, 2.014, 13.353], [0.341, 4.143, 12.596], [9.174, 8.268, 11.026], [5.81, 9.254, 14.972], [1.417, 4.539, 14.181], [1.419, 6.373, 14.368], [7.886, 5.779, 12.117], [5.484, 2.63, 12.028]]}, "run_times": ["melt and quench of 2 cells with the learned potential PET-MAD, 64 runs (158 atoms): 2,067 to 6,569 s each on 4 vCPUs (AMD EPYC, Intel Xeon).", "r²SCAN relaxation, 126 runs (158 atoms): 96 to 869 s each on 16 vCPUs (AMD EPYC, Intel Xeon).", "HSE06 single point, 4 runs (158 atoms): 362 to 880 s each on 16 vCPUs (AMD EPYC, Intel Xeon)."]}